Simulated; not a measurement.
{"formula": "W2MoSe2S4", "space_group": "P3m1", "property": "relaxed structure and formation energy", "method": {"name": "r²SCAN+rVV10", "program": "our DFT code", "known_error": "On layered crystals in our tests, it missed measured formation enthalpies by 0.08 eV per atom and volumes by 1.9% on average. Its competing phases and elements may have used any of our builds. Put on one zero, their energies agreed within 0.13 meV per atom in nine of ten, but about one magnetic run in fifty ended in another state."}, "notes": ["A learned potential took the relaxation's first steps, and DFT finished it. No distortion of lower symmetry was looked for, except any that an order of spins or orbitals brings, so the crystal may be unstable against one.", "The values with spin–orbit coupling rest on a further run, with no atom moved. All the others leave it out. In our tests on six compounds, our DFT code and VASP differed by 0.01 eV per atom on average in the coupling's effect on the formation energy.", "The hull is built from a list of measured and predicted phases of these elements, in the same method. Most of those were relaxed by a learned potential and then loosely by DFT, which in a few left the potential's cell as it was.", "In our tests the cohesive energies of 22 transition metals missed by 0.4 eV per atom on average, and a compound carries its elements' errors in proportion.", "A label such as W1 counts that element's sites, in the structure's order.", "The formation energy is relative to bcc W, bcc Mo, trigonal Se and orthorhombic S₈.", "With spin–orbit coupling a gap in r²SCAN+rVV10 is usually too narrow, so it needn't be nearer the real one than the gap without."], "caution": "Some of these results are doubtful; see the notes after them.", "values": {"formation_energy_eV_per_atom": -0.821, "energy_above_hull_meV_per_atom": 41, "cohesive_energy_eV_per_atom": 5.32, "band_gap_eV": 0.75, "gap_is_direct": true, "least_direct_gap_eV": 0.75, "density_g_per_cm3": 7.1, "volume_Å3_per_atom": 19.49, "magnetic_order": "none", "formation_energy_with_spin_orbit_eV_per_atom": -0.804, "band_gap_with_spin_orbit_eV": 0.52, "least_direct_gap_with_spin_orbit_eV": 0.52, "dimensions_of_bonding": 2, "is_polar": true, "nearest_neighbours_Å": {"Mo–S": 2.41, "W–S": 2.42, "W–Se": 2.51}, "neighbours": {"W1": "6 Se at 2.51 Å and 6 W at 3.21 Å [WSe₆ trigonal prism]", "W2": "6 S at 2.42 Å and 6 W at 3.21 Å [WS₆ trigonal prism]", "Mo": "6 S at 2.41 Å and 6 Mo at 3.21 Å [MoS₆ trigonal prism]", "Se1 and Se2": "3 W at 2.51 Å", "S1 and S2": "3 Mo at 2.41 Å", "S3 and S4": "3 W at 2.42 Å"}, "lowest_mixture_of_other_formulas": [{"formula": "WS2", "space_group": "P6_3/mmc", "share_of_atoms": 0.667, "formation_energy_eV_per_atom": -0.916, "structure_is_from": "the Materials Project"}, {"formula": "MoSe2", "space_group": "R3m", "share_of_atoms": 0.333, "formation_energy_eV_per_atom": -0.754, "structure_is_from": "the Materials Project"}], "energy_above_that_mixture_meV_per_atom": 41}, "structure": {"cell": {"a": 3.212, "c": 19.625}, "sites": [["W", "1a", 0, 0, 0], ["W", "1a", 0, 0, 0.3575], ["Mo", "1b", "1/3", "2/3", 0.6734], ["Se", "1b", "1/3", "2/3", 0.0865], ["Se", "1b", "1/3", "2/3", 0.9135], ["S", "1a", 0, 0, 0.5948], ["S", "1a", 0, 0, 0.752], ["S", "1b", "1/3", "2/3", 0.2786], ["S", "1b", "1/3", "2/3", 0.4364]], "relaxed_in": "r²SCAN+rVV10", "before_relaxation": {"source": "a calculated one from the Alexandria database", "space_group": "P3m1", "cell": {"a": 3.233, "c": 21.868}, "sites": [["W", "1a", 0, 0, 0], ["W", "1a", 0, 0, 0.35], ["Mo", "1b", "1/3", "2/3", 0.6674], ["Se", "1b", "1/3", "2/3", 0.0785], ["Se", "1b", "1/3", "2/3", 0.9215], ["S", "1a", 0, 0, 0.5965], ["S", "1a", 0, 0, 0.7383], ["S", "1b", "1/3", "2/3", 0.2788], ["S", "1b", "1/3", "2/3", 0.4212]]}}, "notes_on_the_results": {"notes": ["Through its 6 Se, W1 shares edges with 6 W. Through its 6 S, W2 shares edges with 6 W. Through its 6 S, Mo shares edges with 6 Mo.", "The strongest bonds, judged by their lengths, form layers, and the shortest contact between those is S–S at 3.62 Å.", "Another structure of this formula, one from the Materials Project in space group P-6m2, lies 6 meV per atom below the crystal. That structure has a formation energy of −0.827 eV per atom and 19.0 Å³ per atom, and is listed with 9 atoms in its primitive cell. On its own mesh of k-points, that structure's gap is 1.2 eV in r²SCAN+rVV10.", "No moments survive from a start with parallel spins.", "The band gap is direct, at H. The conduction bands are as low at K, to within 0.01 eV.", "At its size, the gap in r²SCAN+rVV10 is typically 20 to 40% too narrow, by our tests, and can be under half the real one."]}, "run_times": {"relaxation_and_ground_state": ["The learned potential PET-MAD, first guess at the structure, which DFT may not use (9 atoms): 11 s on 4 vCPUs (Intel Xeon).", "Our DFT code, r²SCAN+rVV10 single point, 2 runs (9 atoms): 8 s (144 k-points) and 17 s (98 k-points, spin-polarised) on 4 vCPUs (AMD EPYC).", "Our DFT code, r²SCAN+rVV10 relaxation (9 atoms, 98 k-points, 7 steps): 21 s on 4 vCPUs (AMD EPYC).", "Our DFT code, r²SCAN+rVV10 relaxation (9 atoms, 288 k-points, 2 steps): 7 s on 16 vCPUs (AMD EPYC).", "Our DFT code, r²SCAN+rVV10 single point with band energies (9 atoms, 200 k-points, bands at 123 k-points): 9 s on 16 vCPUs (AMD EPYC).", "Our DFT code, r²SCAN+rVV10 single point with band energies (9 atoms, 200 k-points, bands at 38 k-points): 15 s on 4 vCPUs (AMD EPYC).", "Our DFT code, r²SCAN+rVV10+SOC single point with band energies, 2 runs (9 atoms, 144 k-points): 10 s (bands at 11 k-points) and 16 s (with a search for the band edges over many further k-points) on 16 vCPUs (AMD EPYC).", "Together these used 16 vCPU-minutes."]}}